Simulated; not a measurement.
{"formula": "Mn2PS6", "space_group": "P-31m", "property": "phonon spectrum", "method": {"name": "harmonic phonons by finite displacements in r²SCAN+rVV10", "program": "The DFT code for the forces and phonopy 4.13 for the interpolation, with our own scripts for the force constants and sums", "known_error": "In our tests of r²SCAN on magnetic insulators, mostly with a U, the highest optical frequency at Γ, without any longitudinal shift, was typically 1% from the measured one and at worst 35% (17 crystals), and the entropy, which lacks the spins' part, up to 22% too low (4)."}, "notes": ["The force constants are from frozen waves at 4 distinct wavevectors, on a superlattice that is at least 11 Å across.", "The sums over the modes are given whether or not the crystal survives to each temperature, and leave out anharmonicity, thermal expansion and the spins' part.", "An instability between the calculated wavevectors could be missed, as could a weak one to a uniform strain.", "The Debye temperature is that of a Debye spectrum with the same mean frequency, and can lie far from the usual one, which rests on the sound waves.", "The dispersion's lines are in the reciprocal axes of the conventional cell, and run from Γ up to the wave that doubles the primitive cell. A point with * is interpolated, which is least sure for the lowest branches, and can make a real mode imaginary. Without the LO–TO splitting, its longitudinal modes may be too low at ζ = 0, and any interpolated point is less sure.", "The remaining notes are on the crystal's structure and ground state.", "Without a U, the gap in r²SCAN+rVV10 of a compound with moments on an open d shell can be several times too narrow.", "r²SCAN+rVV10 can choose the wrong magnetic order, or give one to a crystal that really has none."], "caution": "Some of these results are doubtful; see the notes after them.", "structure": {"cell": {"a": 5.755, "c": 5.648}, "sites": [["Mn", "2c", "1/3", "2/3", 0], ["P", "1a", 0, 0, 0], ["S", "6k", 0.3266, 0, 0.2267]], "relaxed_in": "r²SCAN+rVV10", "starting_structure": "a calculated one from the Alexandria database"}, "values": {"has_imaginary_modes": false, "highest_frequency_cm-1": 434, "optical_frequencies_at_gamma_cm-1": [159, 173, 235, 235, 261, 261, 272, 278, 278, 290, 290, 290, 290, 291, 308, 312, 312, 314, 338, 338, 350, 355, 355, 432], "frequencies_at_zone_boundary_cm-1": {"A": [33, 33, 59, 165, 182, 238, 238, 260, 260, 275, 275, 277, 282, 282, 287, 288, 288, 311, 311, 316, 316, 342, 348, 348, 361, 361, 434], "L": [93, 104, 141, 162, 164, 181, 195, 215, 263, 269, 273, 275, 284, 284, 286, 292, 297, 306, 307, 324, 325, 336, 355, 358, 390, 390, 411], "M": [96, 101, 142, 162, 168, 184, 199, 219, 263, 270, 272, 279, 282, 289, 290, 290, 294, 300, 306, 319, 326, 333, 353, 366, 384, 401, 413]}, "dispersion_cm-1": {"(ζ, 0, 0)": {"ζ = 0": [0, 0, 0, 159, 173, 235, 235, 261, 261, 272, 278, 278, 290, 290, 290, 290, 291, 308, 312, 312, 314, 338, 338, 350, 355, 355, 432], "ζ = 1/4*": [39, 84, 118, 149, 164, 208, 210, 253, 263, 267, 268, 273, 279, 286, 292, 301, 302, 304, 311, 320, 328, 329, 335, 351, 381, 388, 414], "ζ = 1/2": [96, 101, 142, 162, 168, 184, 199, 219, 263, 270, 272, 279, 282, 289, 290, 290, 294, 300, 306, 319, 326, 333, 353, 366, 384, 401, 413]}, "(ζ, ζ, 0)": {"ζ = 0": [0, 0, 0, 159, 173, 235, 235, 261, 261, 272, 278, 278, 290, 290, 290, 290, 291, 308, 312, 312, 314, 338, 338, 350, 355, 355, 432], "ζ = 1/3*": [121, 121, 127, 161, 161, 165, 218, 238, 238, 272, 276, 276, 283, 283, 293, 297, 305, 306, 306, 326, 326, 327, 327, 332, 405, 415, 415], "ζ = 1/2": [96, 101, 142, 162, 168, 184, 199, 219, 263, 270, 272, 279, 282, 289, 290, 290, 294, 300, 306, 319, 326, 333, 353, 366, 384, 401, 413]}, "(0, 0, ζ)": {"ζ = 0": [0, 0, 0, 159, 173, 235, 235, 261, 261, 272, 278, 278, 290, 290, 290, 290, 291, 308, 312, 312, 314, 338, 338, 350, 355, 355, 432], "ζ = 1/4*": [23, 23, 42, 162, 177, 236, 236, 260, 260, 274, 277, 277, 285, 285, 290, 290, 290, 309, 313, 314, 314, 343, 343, 346, 358, 358, 433], "ζ = 1/2": [33, 33, 59, 165, 182, 238, 238, 260, 260, 275, 275, 277, 282, 282, 287, 288, 288, 311, 311, 316, 316, 342, 348, 348, 361, 361, 434]}}, "density_of_states": {"bin_width_cm-1": 25, "percent_of_modes": [0, 1, 2, 2, 3, 4, 6, 5, 3, 3, 12, 19, 16, 12, 3, 5, 5, 0]}, "mean_frequency_cm-1": 269, "mean_frequency_by_element_cm-1": {"Mn": 247, "P": 300, "S": 271}, "debye_temperature_of_the_mean_frequency_K": 516, "widest_gap_cm-1": 0, "zero_point_energy_meV_per_atom": 50.0, "vibrational_free_energy_meV_per_atom": {"50 K": 50, "100 K": 48, "200 K": 39, "298 K": 20, "600 K": -77, "1000 K": -264}, "vibrational_entropy_J_per_K_mol_atoms": {"50 K": 1.1, "100 K": 4.7, "200 K": 14.2, "298 K": 22.2, "600 K": 38.3, "1000 K": 50.7}, "isochoric_heat_capacity_J_per_K_mol_atoms": {"50 K": 2.4, "100 K": 9.0, "200 K": 18.2, "298 K": 21.5, "600 K": 24.0, "1000 K": 24.6}, "isochoric_specific_heat_at_298_K_J_per_g_K": 0.581, "mean_on_site_force_constant_N_per_m": {"Mn": 231, "P": 183, "S": 150}, "rms_displacement_along_one_axis_at_298_K_Å": {"Mn": 0.082, "P": 0.085, "S": 0.087}, "rms_displacement_along_one_axis_at_0_K_Å": {"Mn": 0.041, "P": 0.048, "S": 0.048}, "rms_displacement_by_axis_at_298_K_Å": {"Mn": {"c": 0.104, "perpendicular to c": 0.067}, "P": {"c": 0.105, "perpendicular to c": 0.074}, "S": {"c": 0.102, "perpendicular to c": 0.079}}}, "ground_state": {"method": "r²SCAN+rVV10", "program": "dft", "energy_above_hull_meV_per_atom": 34, "magnetic_order": "antiferromagnetic"}, "notes_on_the_results": {"notes": ["No Born charges could be had, so the LO–TO splitting is left out near Γ, and the top of each band of modes may be too low. So may the highest frequency, and any gap between the bands may be too wide or not be real.", "The zone's boundary is listed only where a wave doubles the cell. The softest mode there has 56% of its kinetic energy on S and 34% on Mn, and moves the atoms mostly perpendicular to c.", "The spectrum has no gap wider than 6 cm⁻¹.", "The displacements are rough, since they rest on long waves that slide layers, chains or molecules past one another.", "The forces are those of its calculated antiferromagnetic order at 0 K."]}, "run_times": {"this_property": ["r²SCAN+rVV10 single point, 31 runs (spin-polarised): from 54 s (18 atoms, 216 k-points) to 3.6 min (36 atoms, 108 k-points) on 16 vCPUs (AMD EPYC), summing to 59 min.", "PBEsol+U single point, 12 runs (18 atoms, 32 k-points, spin-polarised): from 8 s (light settings) to 21 s on 4 vCPUs (AMD EPYC), summing to 2.8 min.", "PBEsol+U search for the lowest filling of the orbitals, 2 runs (18 atoms, 12 k-points, spin-polarised, light settings): 7 to 11 s each on 4 vCPUs (AMD EPYC).", "PBEsol+U relaxation, 3 runs (18 atoms, spin-polarised): from 13 s (147 k-points, 4 steps) to 26 s (150 k-points, 10 steps) on 16 vCPUs (AMD EPYC), summing to 55 s.", "PBEsol+U single point with band energies, 2 runs (18 atoms, 324 k-points, spin-polarised): 16 s (bands at 15 k-points) and 25 s (bands at 98 k-points) on 16 vCPUs (AMD EPYC).", "phonopy, phonon spectrum and thermal properties from given force constants (9 atoms): 2 s on 4 vCPUs (AMD EPYC).", "phonopy, phonon density of states from given force constants (9 atoms): 2 s on 4 vCPUs (AMD EPYC).", "phonopy, phonon dispersion from given force constants (9 atoms): 2 s on 4 vCPUs (AMD EPYC).", "Together these used 16 vCPU-hours."]}}